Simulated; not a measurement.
{"formula": "Eu2ZnGe2OS6", "space_group": "P-42_1m", "property": "relaxed structure and ground state", "method": {"name": "r²SCAN", "program": "ABINIT 10.8.3", "in_general": "The crystal is relaxed with density functional theory in ABINIT, a plane-wave PAW code, using r²SCAN, a meta-GGA functional, with spin. DFT starts from a learned potential's guess (PET-MAD or PET-OMat) where that lies near the starting structure, and from the starting structure too where the guess goes far. A few collinear magnetic orders are tried wherever a moment survives, and the relaxation keeps the starting symmetry unless such an order lowers it. All this is at 0 K, for perfectly ordered crystals, without zero-point energy, spin–orbit coupling, a Hubbard U or long-range dispersion forces. ABINIT's PAW files are the JTH set, which was made with PBE.", "caveats": ["r²SCAN can make the volume of a compound of divalent Eu 5% too small. It also binds trivalent Eu too weakly, by about 0.6 eV for each Eu atom beyond its usual error, in our test against measurement.", "The ground state's runs didn't search the filling of the open d or f shell, so a state of lower energy, perhaps with a gap, may have been missed."]}, "notes": ["r²SCAN can make the volume of a compound of divalent Eu 5% too small. It also binds trivalent Eu too weakly, by about 0.6 eV for each Eu atom beyond its usual error, in our test against measurement."], "caution": "Some of these results are doubtful; see the notes after them.", "values": {"volume_Å3_per_atom": 22.46, "density_g_per_cm3": 4.45, "band_gap_eV": 0.0, "magnetic_order": "antiferromagnetic", "net_spin_moment_μB_per_formula_unit": 0.0, "largest_atomic_spin_moment_μB": 6.74}, "structure": {"cell": {"a": 9.366, "c": 6.147}, "sites": [["Eu", "4e", 0.843, 0.657, 0.0001], ["Ge", "4e", 0.8721, 0.3721, 0.579], ["Zn", "2b", 0.5, 0.5, 0.5], ["S", "8f", 0.6734, 0.437, 0.7504], ["S", "4e", 0.8658, 0.3658, 0.2261], ["O", "2c", 0, 0.5, 0.7022]], "relaxed_in": "r²SCAN", "starting_structure": "a measured one from the Crystallography Open Database", "before_relaxation": {"space_group": "P-42_1m", "cell": {"a": 9.384, "c": 6.151}, "sites": [["Eu", "4e", 0.8422, 0.6578, 0.002], ["Ge", "4e", 0.8729, 0.3729, 0.5793], ["Zn", "2b", 0.5, 0.5, 0.5], ["S", "8f", 0.6759, 0.4372, 0.7482], ["S", "4e", 0.8651, 0.3651, 0.2311], ["O", "2c", 0, 0.5, 0.6976]]}}, "measured": ["The calculation began from the structure of COD 7249574 (Wang et al., CrystEngComm, 2024, doi:10.1039/D4CE01051E)."], "notes_on_the_results": {"notes": ["Relaxed Eu₂ZnGe₂OS₆: space group P-42_1m, 24 atoms in the primitive cell, 22.46 Å³ per atom, 4.45 g/cm³", "Neighbours: Eu has 1 O at 2.77 Å and 7 S at 3.02 to 3.10 Å. Ge has 1 O at 1.86 Å and 3 S (1 at 2.17 and 2 at 2.22 Å) [GeOS₃ tetrahedron, angles 100 to 117°]. Zn has 4 S at 2.31 Å [ZnS₄ tetrahedron, angles 97 to 116°]. S1 has 1 Ge at 2.22 Å, 1 Zn at 2.31 Å (Ge–S–Zn 110°) and 2 Eu at 3.02 and 3.04 Å. S2 has 1 Ge at 2.17 Å and 3 Eu (2 at 3.07 and 1 at 3.10 Å). O has 2 Ge at 1.86 Å (132° apart) and 2 Eu at 2.77 Å. The shortest Ge–Ge distance is 3.39 Å, Ge–Zn 3.72 Å and Eu–Ge 3.73 Å.", "Magnetism: undecided, since the lowest states are too close to rank with confidence. One has a net moment of 14.0 μB per formula unit, and the results here are for another, which is antiferromagnetic, with no net moment. Spins are parallel out to 4.16 Å, and opposed in all of the Eu–Eu pairs at 5.00 Å and in none at 6.15 Å. The spins form (100) layers 1.7 to 2.9 Å apart, two up and two down. The moments within atomic spheres, whose radii are about 0.4 of each atom's shortest bond and so grow with it, are Eu ±6.74 μB.", "No state is clearly lower than this one, of those found from five collinear starts. On the structure relaxed from parallel spins, rougher runs with fewer k-points give the states these energies in meV per Eu, by the share of Eu–Eu pairs that are opposed: none at 4.16 Å, none at 5.00 Å and all at 6.15 Å, −1.2; none at 4.16 Å, all at 5.00 Å and all at 6.15 Å, −0.3; this order (none at 4.16 Å, all at 5.00 Å and none at 6.15 Å), −0.2; parallel, 0; all at 4.16 Å, half at 5.00 Å and none at 6.15 Å, 0.0. With the full k-points, and relaxed only where that promised a gain, this state lies 0.2 meV per Eu below parallel spins. Relaxing this order promised next to no gain, so its structure is the one to which the parallel start relaxed.", "Band gap (r²SCAN): none, or under 0.05 eV, as the valence and conduction bands touch or nearly do. They are at most 0.02 eV apart, and the search goes no further. The density of states at the Fermi level, averaged over about 0.1 eV, is 0.09 per eV per atom. But r²SCAN puts europium's filled 4f states too high, which often closes a gap. The electrons here nearly fill whole bands, so the real crystal may well be a semiconductor."], "on_the_method": {"caveats": ["The density of states at the Fermi level, averaged over about 0.1 eV, is 0.09 per eV per atom. But r²SCAN puts europium's filled 4f states too high, which often closes a gap."]}}, "run_times": {"this_calculation": ["The learned potential PET-OMat, first guess at the structure, which DFT may not use (24 atoms): 8 s on 4 vCPUs (Intel Xeon).", "ABINIT, r²SCAN single point, 10 runs (spin-polarised): from 52 min (24 atoms, 54 k-points, light settings) to 7.7 h (48 atoms, 36 k-points, light settings) on 16 vCPUs, summing to 34 h.", "ABINIT, r²SCAN single point (48 atoms, 54 k-points, spin-polarised): 6.3 h on 32 vCPUs (AMD EPYC).", "The learned potential PET-OMat, finite-difference Hessian to precondition DFT's relaxation (24 atoms): 15 s on 4 vCPUs (Intel Xeon).", "ABINIT, r²SCAN relaxation (24 atoms, 54 k-points, spin-polarised, 3 steps): 2.3 h on 16 vCPUs (Intel Xeon).", "ABINIT, r²SCAN single point with band energies (24 atoms, 108 k-points, bands at 66 k-points, spin-polarised): 6.4 h on 16 vCPUs (AMD EPYC).", "Together these used 888 vCPU-hours."]}}